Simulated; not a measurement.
{"formula": "MoRh", "space_group": "P4/mmm", "property": "plasma frequency and Fermi velocity", "method": {"name": "r²SCAN", "program": "The DFT code and BoltzTraP2 26.3.1", "known_error": "In our tests on 28 metals, its plasma frequencies missed the measured ones by 13% in the median and were mostly too high, most of all in the magnets Fe and FeSn, at 1.7 and 2.6 times the measured."}, "notes": ["BoltzTraP2 interpolated the bands from 585 irreducible k-points. The sums over the Fermi surface are at 300 K, without spin–orbit coupling. The plasma frequency is Drude's, unscreened. All electrons are taken to have one mean free path λ, which isn't calculated. Correlations that make electrons heavier are left out."], "structure": {"cell": {"a": 2.728, "c": 3.894}, "sites": [["Mo", "1a", 0, 0, 0], ["Rh", "1d", 0.5, 0.5, 0.5]], "relaxed_in": "r²SCAN", "starting_structure": "a calculated one from the Alexandria database"}, "values": {"plasma_frequency_eV": 7.49, "rms_fermi_velocity_1e5_m_per_s": 7.97, "resistivity_times_mean_free_path_1e-16_ohm_m2": 7.25, "lowest_plasma_frequency_eV": 7.12, "highest_plasma_frequency_eV": 7.68, "resistivity_times_mean_free_path_along_best_axis_1e-16_ohm_m2": 6.99, "resistivity_times_mean_free_path_along_worst_axis_1e-16_ohm_m2": 7.83}, "ground_state": {"method": "r²SCAN", "program": "dft", "energy_above_hull_meV_per_atom": 9, "magnetic_order": "none"}, "notes_on_the_results": {"notes": ["The plasma frequency is 7.68 eV in the ab plane and 7.12 along c, with a root mean square of 7.49. On their own k-mesh, these sums have 0.49 states per eV and atom at the Fermi level.", "The resistivity times λ is 6.99 × 10⁻¹⁶ Ω m² in the ab plane and 7.83 along c, with a harmonic mean of 7.25.", "The remaining notes are on the crystal's structure and ground state.", "Another structure of this formula, one from the Materials Project in space group Pmma, lies 8 meV per atom below the crystal."]}, "run_times": {"this_property": ["r²SCAN single point with band energies, 3 runs (2 atoms, 1,372 k-points): from 10 s (bands at 224 k-points) to 10 s (bands at 320 k-points) on 4 vCPUs (Intel Xeon), summing to 30 s.", "BoltzTraP2, band interpolation and Boltzmann transport, 2 runs (2 atoms, 6 bands): 8 s (224 irreducible k-points) and 10 s (585 irreducible k-points) on 4 vCPUs (AMD EPYC).", "Together these used 3.2 vCPU-minutes."]}}